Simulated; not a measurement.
{"series": "Single impacts of H at 5 eV on a rearranged form of amorphous SiO₂ with F, along the normal", "what_changes": "the aim", "about": "These values are gathered from the members' own records, and the series may have further members that aren't given here. A pair of members is compared in the methods that have both. The methods disagree on it if two put it in opposite orders, each by more than any stated margin, and it's otherwise too close to tell if one is within that margin. Signs are counted likewise. A percentage is null where the mean size is within the margin. Agreement between methods doesn't show that they're right.", "quantities": [{"quantity": "the share of its energy that the projectile takes away, in %", "methods_and_checks": ["Each value is from one trajectory of a neutral atom into a slab at rest, by Born–Oppenheimer dynamics in VASP in the functional that is named. It hasn't been checked against measurements. The periodic cells are small, which can change what leaves and the damage. Such cells were tested against much larger ones with Ar, on a learned potential. Where either cell lost an atom off its top, both lost as many in about 70%. The counts of broken bonds differed by 28% of their mean. Bonds are judged by distance."], "members": [{"member": "a point 0.1 Å from the highest Si atom", "note": "In r²SCAN: The H is reflected, and keeps 4.43 eV (88.7% of its energy). Nothing else leaves within 82 fs. No bond is left broken or new.", "r²SCAN": 88.7}, {"member": "point 1 of an evenly scattered sequence", "note": "In r²SCAN: The H is reflected, and keeps 3.57 eV (71.4% of its energy). Nothing else leaves within 108 fs. No bond is left broken or new.", "r²SCAN": 71.4}]}, {"quantity": "the projectile's greatest depth beneath the host's highest atom, in Å", "methods_and_checks": ["Each value is from one trajectory of a neutral atom into a slab at rest, by Born–Oppenheimer dynamics in VASP in the functional that is named. It hasn't been checked against measurements."], "members": [{"member": "a point 0.1 Å from the highest Si atom", "r²SCAN": -0.8}, {"member": "point 1 of an evenly scattered sequence", "r²SCAN": 0.88}]}, {"quantity": "the greatest kinetic energy of any of the slab's atoms, in eV", "methods_and_checks": ["Each value is from one trajectory of a neutral atom into a slab at rest, by Born–Oppenheimer dynamics in VASP in the functional that is named. It hasn't been checked against measurements."], "members": [{"member": "a point 0.1 Å from the highest Si atom", "r²SCAN": 0.29}, {"member": "point 1 of an evenly scattered sequence", "r²SCAN": 0.51}]}, {"quantity": "the potential energy at the step with the greatest force on the projectile, in eV", "methods_and_checks": ["Single points in VASP on structures from one r²SCAN trajectory for each member, counted from the slab at rest and the projectile far away. All the methods share those structures, and what an impact leaves is partly chance, so their agreement doesn't make a jump between members a trend. No such energy has been checked against a measurement."], "members": [{"member": "a point 0.1 Å from the highest Si atom", "r²SCAN": 2.54, "r²SCAN+rVV10": 2.51, "PBEsol": 2.28, "RPBE": 2.64}, {"member": "point 1 of an evenly scattered sequence", "r²SCAN": 3.7, "r²SCAN+rVV10": 3.64, "PBEsol": 3.32, "RPBE": 3.78}], "agreement": {"margin": 0.2, "all methods": {"on_each_member's_sign": {"agree": 2, "disagree": 0}, "on_each_pair's_order": {"agree": 1, "disagree": 0}}, "r²SCAN+rVV10 against r²SCAN": {"on_each_member's_sign": {"agree": 2, "disagree": 0}, "on_each_pair's_order": {"agree": 1, "disagree": 0}, "mean_difference": -0.045, "mean_absolute_difference_as_percent_of_the_mean_size": 1.4, "mean_absolute_difference_in_changes_between_members_as_percent_of_their_mean_size": 2.6}, "PBEsol against r²SCAN": {"on_each_member's_sign": {"agree": 2, "disagree": 0}, "on_each_pair's_order": {"agree": 1, "disagree": 0}, "mean_difference": -0.32, "mean_absolute_difference_as_percent_of_the_mean_size": 10.3, "mean_absolute_difference_in_changes_between_members_as_percent_of_their_mean_size": 10.3}, "RPBE against r²SCAN": {"on_each_member's_sign": {"agree": 2, "disagree": 0}, "on_each_pair's_order": {"agree": 1, "disagree": 0}, "mean_difference": 0.09, "mean_absolute_difference_as_percent_of_the_mean_size": 2.9, "mean_absolute_difference_in_changes_between_members_as_percent_of_their_mean_size": 1.7}}}]}